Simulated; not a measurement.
{"material": "A free film of monoclinic (P2₁/c) HfO2 with (-111) faces, 5 layers of cations thick, at its crystal's own lattice, with 2 × (O replaced by 2 F) on each face of the cell", "series": ["A free film of monoclinic (P2₁/c) HfO2 with (-111) faces, 5 layers of cations thick, at its crystal's own lattice, with both faces ended alike. What changes is the ending.", "A free film of monoclinic (P2₁/c) HfO2 with (-111) faces, 5 layers of cations thick, at its crystal's own lattice, with n × (O replaced by 2 F) on each face of the cell. What changes is the number n.", "A free film of a compound in the phase monoclinic (P2₁/c) with (-111) faces, 5 layers of cations thick, at its crystal's own lattice, with 2 × (O replaced by 2 F) on each face of the cell. What changes is the compound.", "A free film of HfO2 with faces that come from the fluorite cube's {111}, 5 layers of cations thick, at its crystal's own lattice, with 2 × (O replaced by 2 F) on each face of the cell. What changes is the phase and its face."], "method": "Plane-wave PAW DFT in VASP 6.6.1, with static nuclei and a 600 eV cutoff, on a neutral periodic film of Hf20O36F8 with 14 Å of vacuum and a dipole correction. It was cut from the crystal's r²SCAN+rVV10 structure (indexed on a cell of 5.087, 5.183 and 5.249 Å at 90.0°, 99.3° and 90.0°), with a face of 6.693 × 7.262 Å at 63.7°. Energies are on a 1×2 k-mesh that is shifted off Γ. Levels are on a 2×2 one with Γ, which can miss a band's edge, and so are HSE06's energies, as differences from r²SCAN+rVV10's. One-shot HSE06 is HSE06's energy and levels on r²SCAN+rVV10's orbitals, without self-consistency. There is no vibrational energy, substrate or electrode. The learned potential PET-MAD, with an electrostatic term of ours, relaxed 1038 arrangements of a face on 3 cuts of the crystal, with the inside held, and then 77 whole films. It also relaxed 1 start made from the forms that like films take at another thickness or strain, in a smaller cell or in a like compound. With steps from PET-MAD, r²SCAN+rVV10 relaxed 3 structures, and this is the lowest that keeps the phase. The others ended +0.07 and +0.15 eV from it. No larger cell was searched, and no other phase unless this film or a like one fell into it. Every atom was free, with no symmetry. The other functionals' values are single points on that structure and on its crystal's. By our own marks, a film keeps its phase if at most a twentieth of its middle layers' bonds break, as few are new, and as vectors they lie within 0.42 Å of the crystal's on average. A bond that moves by over 1.2 Å counts as broken.", "known_errors": ["We have no measured energy for this sort of ending.", "The crystals' ionisation energies in HSE06, one-shot or self-consistent, against 9 from photoemission on oxides and GaN: 7% off on average (our mark is 10%), and 3 are too large in size; the changes between them are 71% off (mark 50%), and 24 of 27 go the right way. This missed our marks.", "A search with twice the effort, from another seed, found a lower form, by over 0.02 J/m², in 3 of 34 films with an ending or moved ions that keep their phase. The largest gain was 0.09 J/m², or 8% of their mean surface energy.", "The records give the forms so found, but a film with no such start may have missed as much.", "In PBEsol, Quantum ESPRESSO's energies for each area differ from VASP's by 1.1% on average, in 82 of our bare films.", "On average over the 348 of our bare HfO2 films that had both, one-shot HSE06 differs from self-consistent HSE06 by 0.3% in the energy for each area, +0.05 eV (+0.6%) in the ionisation energy and +0.13 eV (+2.5%) in the gap.", "Another code, our DFT code, with its own PAW files, puts the polar, antipolar and tetragonal crystals' r²SCAN+rVV10 energies over the monoclinic's within 2.1 meV per cation of VASP's, and within 3.5%."], "thickness_at_the_crystal's_density_nm": 1.57, "r²SCAN+rVV10_phase": "Of the 50 bonds that its middle has as cut, it has broken 0, and it has made 0 new. As vectors they lie 0.02 Å from the crystal's. The coordination there is 6.8. So it keeps its phase.", "energies": {"about": "The film's energy over that of its crystal and the gases, for the area of its two faces, so it's their mean. The cell takes up 8 HF and gives off 4 H2O, as free molecules at 0 K.", "surface_energy_J_per_m2": {"r²SCAN+rVV10": -0.102, "r²SCAN": -0.274, "PBEsol": -0.179, "LDA": -0.194, "one-shot HSE06": -0.227}, "the_compound's_usual_phase": "monoclinic (P2₁/c)", "the_film's_energy_over_that_phase's_crystal_and_the_gases_meV_per_cation": {"r²SCAN+rVV10": -27.8, "r²SCAN": -74.4, "PBEsol": -48.6, "LDA": -52.8, "one-shot HSE06": -61.6}, "coverage": "4.59 × (O replaced by 2 F) per nm²", "energy_of_the_change_from_the_bare_film_eV": {"for": "each (O replaced by 2 F)", "r²SCAN+rVV10": -2.185, "r²SCAN": -2.088, "PBEsol": -1.845, "LDA": -2.162, "one-shot HSE06": -1.845, "methods_agree_on_the_sign": "yes"}}, "r²SCAN+rVV10_stress": {"about": "The film's stress beyond its crystal's, as the mean of its two faces. It's positive where a face would shrink, and x is along the cell's first axis.", "surface_stress_N_per_m": {"xx": 1.54, "yy": 0.29, "xy": 1.54}}, "levels_eV": {"the_top's_vacuum_over_the_bottom's": {"r²SCAN+rVV10": 0.0, "r²SCAN": 0.0, "PBEsol": 0.0, "LDA": 0.0}, "about_the_edges": "Against the vacuum beside each face. The film's own edges are its last filled and first empty levels, wherever in the film they lie. The crystal's edges are those of the bulk, placed by the mean potential at the middle layers' cations, so they leave out surface states and confinement.", "the_film's_own_edges": {"r²SCAN+rVV10": {"top": {"ionisation_energy": 8.36, "electron_affinity": 3.67}, "bottom": {"ionisation_energy": 8.36, "electron_affinity": 3.67}, "gap": 4.69}, "one-shot HSE06": {"top": {"ionisation_energy": 9.1, "electron_affinity": 3.2}, "bottom": {"ionisation_energy": 9.1, "electron_affinity": 3.2}, "gap": 5.89}}, "the_crystal's_edges": {"r²SCAN+rVV10": {"top": {"ionisation_energy": 8.32, "electron_affinity": 3.76}, "bottom": {"ionisation_energy": 8.31, "electron_affinity": 3.76}, "gap": 4.56}, "one-shot HSE06": {"top": {"ionisation_energy": 9.05, "electron_affinity": 3.3}, "bottom": {"ionisation_energy": 9.05, "electron_affinity": 3.3}, "gap": 5.75}}, "change_in_the_crystal's_ionisation_energy_from_the_bare_film_as_the_faces'_mean": {"r²SCAN+rVV10": 1.03, "one-shot HSE06": 1.03, "methods_agree_on_the_sign": "yes"}}, "r²SCAN+rVV10_structure": {"about": "Coordinations are Hoppe's effective ones, with their weighted bond lengths. An anion's charge is Bader's, with its hydrogens'. A face's anions are those down to 1.2 Å under its outer layer of cations.", "space_group_within_0.05_A": "P-1", "its_cut_leaves_two_like_faces": true, "the_crystal": {"coordination": 6.8, "bond_A": 2.125, "bader_charge_e": 2.65, "anions": ["4 O on 3 cations at 2.08 Å, -1.30 e", "4 O on 4 cations at 2.19 Å, -1.35 e"]}, "layers_of_cations_from_the_top": {"coordination": [6.7, 6.7, 6.8, 6.7, 6.7], "bond_A": [2.11, 2.127, 2.126, 2.127, 2.11], "bader_charge_e": [2.7, 2.65, 2.66, 2.65, 2.7]}, "spacings_between_them_A": [3.142, 3.14, 3.14, 3.142], "their_changes_from_the_crystal's_percent": [0.2, 0.1, 0.1, 0.2], "each_face's_anions_and_any_foreign_ones_inside": {"top": ["1 F on 1 cation at 1.92 Å, -0.71 e", "2 F on 2 cations at 2.15 Å, -0.74 e", "1 F on 3 cations at 2.21 Å, -0.78 e", "3 O on 3 cations at 2.08 Å, -1.29 e", "2 O on 4 cations at 2.18 Å, -1.34 e"], "bottom": ["1 F on 1 cation at 1.92 Å, -0.71 e", "2 F on 2 cations at 2.15 Å, -0.74 e", "1 F on 3 cations at 2.21 Å, -0.78 e", "3 O on 3 cations at 2.08 Å, -1.29 e", "2 O on 4 cations at 2.18 Å, -1.34 e"]}, "cell_A": [[6.693, 0.0, 0.0], [3.221, 6.509, 0.0], [0.0, 0.0, 30.6]], "fractional_positions": {"F": "0.9441 0.7134 0.7712; 0.4618 0.9515 0.7518; 0.7876 0.1941 0.7451; 0.7385 0.8839 0.6992; 0.9897 0.9950 0.3008; 0.9405 0.6847 0.2550; 0.2664 0.9273 0.2482; 0.7837 0.1653 0.2288", "O": "0.1676 0.3310 0.7286; 0.4053 0.5185 0.7184; 0.1286 0.8904 0.7024; 0.8013 0.5332 0.6869; 0.3547 0.0657 0.6725; 0.6952 0.2128 0.6637; 0.1044 0.5857 0.6438; 0.4592 0.7124 0.6327; 0.0117 0.2377 0.6244; 0.6972 0.8866 0.6086; 0.4177 0.2608 0.5925; 0.1040 0.9080 0.5817; 0.6607 0.4370 0.5746; 0.0165 0.5587 0.5624; 0.4085 0.9479 0.5399; 0.7613 0.0807 0.5282; 0.3185 0.6050 0.5213; 0.0026 0.2527 0.5088; 0.7256 0.6260 0.4912; 0.4097 0.2737 0.4787; 0.9669 0.7981 0.4718; 0.3198 0.9307 0.4601; 0.7116 0.3200 0.4376; 0.0674 0.4417 0.4254; 0.6242 0.9707 0.4183; 0.3104 0.6179 0.4076; 0.0310 0.9922 0.3914; 0.7165 0.6410 0.3756; 0.2689 0.1663 0.3674; 0.6238 0.2931 0.3562; 0.0329 0.6660 0.3363; 0.3735 0.8130 0.3275; 0.9269 0.3457 0.3131; 0.5995 0.9884 0.2976; 0.3228 0.3603 0.2816; 0.5606 0.5478 0.2714", "Hf": "0.5050 0.1991 0.7147; 0.0548 0.6388 0.7126; 0.4736 0.7569 0.7006; 0.0007 0.2020 0.6932; 0.8223 0.5751 0.6151; 0.3427 0.0223 0.6042; 0.7715 0.1279 0.5994; 0.2990 0.5726 0.5917; 0.1221 0.9397 0.5114; 0.6470 0.3893 0.5028; 0.0812 0.4895 0.4972; 0.6061 0.9390 0.4887; 0.4292 0.3061 0.4083; 0.9567 0.7508 0.4006; 0.3855 0.8564 0.3958; 0.9058 0.3037 0.3849; 0.7274 0.6768 0.3068; 0.2546 0.1219 0.2994; 0.6733 0.2401 0.2874; 0.2231 0.6797 0.2853"}}, "run_times": ["a crystal's r²SCAN+rVV10 relaxation in VASP, with steps from PET-MAD (12 atoms): 473 s on 16 vCPUs (AMD EPYC).", "a search of the faces with the learned potential PET-MAD, 7 runs (60 to 64 atoms): 174 to 557 s each on 16 vCPUs (AMD EPYC, Intel Xeon).", "a film's r²SCAN+rVV10 relaxation in VASP, with steps from PET-MAD, 4 runs (60 to 64 atoms): 678 to 979 s each on 16 vCPUs (AMD EPYC).", "relaxations with the learned potential PET-MAD, 4 runs (60 to 64 atoms): 25 to 51 s each on 8 vCPUs (AMD EPYC, Intel Xeon).", "a film's single points in VASP, in r²SCAN+rVV10, r²SCAN, PBEsol and the LDA, with Bader's charges by critic2, 2 runs (60 to 64 atoms): 738 to 1,137 s each on 16 vCPUs (AMD EPYC).", "a film's one-shot HSE06 single point in VASP, after one in r²SCAN+rVV10, 2 runs (60 to 64 atoms): 966 to 1,276 s each on 16 vCPUs (AMD EPYC).", "a crystal's single points in VASP, in r²SCAN+rVV10, r²SCAN, PBEsol and the LDA, with Bader's charges by critic2 (12 atoms): 213 s on 8 vCPUs (AMD EPYC).", "a crystal's one-shot HSE06 single point in VASP, after one in r²SCAN+rVV10, 2 runs (12 atoms): 135 to 283 s each on 8 vCPUs (AMD EPYC).", "a crystal's single points in VASP, in r²SCAN+rVV10, r²SCAN, PBEsol and the LDA, with Bader's charges by critic2 (12 atoms): 176 s on 16 vCPUs (AMD EPYC).", "a molecule's r²SCAN+rVV10 relaxation in VASP, and its single points in the other functionals, 2 runs (2 to 3 atoms): 457 to 496 s each on 16 vCPUs (AMD EPYC)."]}